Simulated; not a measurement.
{"formula": "C12H18Cd3N12O2S4", "space_group": "P-1", "property": "electric field gradients and quadrupole couplings", "method": {"name": "r²SCAN+rVV10", "program": "dft", "known_error": "In our tests on 74 crystals, 83 quadrupole couplings of various elements lay typically 10% from the measured ones, and within 25% four times in five, though small ones can be far off."}, "notes": ["The gradients are for atoms at rest. Vzz is the tensor's principal value of largest size. A coupling is the size of eQVzz/h, for the isotope's tabulated quadrupole moment Q (Stone, IAEA, INDC(NDS)-0833, 2021). A site's number counts its element's sites in the structure's order.", "Our tests had no ²H, and no ¹⁴N in a molecule. Where water or a CH₃, NH₃ or NH₄ group turns, a measured coupling is an average, and can be far smaller.", "The remaining notes are on the crystal's structure and ground state.", "The gap in r²SCAN+rVV10 is typically 20 to 30% too narrow, by our tests."], "caution": "Some of these results are doubtful; see the notes after them.", "values": {"sites": {"Cd1": {"Vzz_1e21_V_per_m2": -7.67, "asymmetry": 0.45}, "Cd2": {"Vzz_1e21_V_per_m2": -5.48, "asymmetry": 0.91}, "C1": {"Vzz_1e21_V_per_m2": 3.65, "asymmetry": 0.18}, "C2": {"Vzz_1e21_V_per_m2": -1.39, "asymmetry": 0.04}, "C3": {"Vzz_1e21_V_per_m2": -2.41, "asymmetry": 0.18}, "C4": {"Vzz_1e21_V_per_m2": -1.62, "asymmetry": 0.06}, "C5": {"Vzz_1e21_V_per_m2": 3.94, "asymmetry": 0.21}, "C6": {"Vzz_1e21_V_per_m2": -2.38, "asymmetry": 0.04}, "O": {"Vzz_1e21_V_per_m2": 9.95, "asymmetry": 0.2, "isotope": "17O", "quadrupole_coupling_size_MHz": 6.16, "highest_NQR_line_MHz": 1.83}, "N1": {"Vzz_1e21_V_per_m2": 7.64, "asymmetry": 0.66, "Vzz_axis": "at 50° to its shortest bond (to C)", "isotope": "14N", "quadrupole_coupling_size_MHz": 3.77, "highest_NQR_line_MHz": 3.45}, "N2": {"Vzz_1e21_V_per_m2": 7.26, "asymmetry": 0.63, "Vzz_axis": "at 49° to its shortest bond (to C)", "isotope": "14N", "quadrupole_coupling_size_MHz": 3.59, "highest_NQR_line_MHz": 3.26}, "N3": {"Vzz_1e21_V_per_m2": -5.72, "asymmetry": 0.12, "Vzz_axis": "at 89° to its shortest bond (to C)", "isotope": "14N", "quadrupole_coupling_size_MHz": 2.83, "highest_NQR_line_MHz": 2.2}, "N4": {"Vzz_1e21_V_per_m2": -5.44, "asymmetry": 0.09, "Vzz_axis": "at 87° to its shortest bond (to C)", "isotope": "14N", "quadrupole_coupling_size_MHz": 2.69, "highest_NQR_line_MHz": 2.08}, "N5": {"Vzz_1e21_V_per_m2": -6.68, "asymmetry": 0.95, "Vzz_axis": "at 38° to its shortest bond (to C)", "isotope": "14N", "quadrupole_coupling_size_MHz": 3.3, "highest_NQR_line_MHz": 3.26}, "N6": {"Vzz_1e21_V_per_m2": -8.46, "asymmetry": 0.62, "Vzz_axis": "at 38° to its shortest bond (to C)", "isotope": "14N", "quadrupole_coupling_size_MHz": 4.18, "highest_NQR_line_MHz": 3.79}, "H1": {"Vzz_1e21_V_per_m2": 2.79, "asymmetry": 0.09, "isotope": "2H", "quadrupole_coupling_size_MHz": 0.193, "highest_NQR_line_MHz": 0.149}, "H2": {"Vzz_1e21_V_per_m2": 2.7, "asymmetry": 0.09, "isotope": "2H", "quadrupole_coupling_size_MHz": 0.186, "highest_NQR_line_MHz": 0.144}, "H3": {"Vzz_1e21_V_per_m2": 2.72, "asymmetry": 0.08, "isotope": "2H", "quadrupole_coupling_size_MHz": 0.188, "highest_NQR_line_MHz": 0.145}, "H4": {"Vzz_1e21_V_per_m2": 2.74, "asymmetry": 0.09, "isotope": "2H", "quadrupole_coupling_size_MHz": 0.189, "highest_NQR_line_MHz": 0.146}, "H5": {"Vzz_1e21_V_per_m2": 2.73, "asymmetry": 0.08, "isotope": "2H", "quadrupole_coupling_size_MHz": 0.189, "highest_NQR_line_MHz": 0.146}, "H6": {"Vzz_1e21_V_per_m2": 2.77, "asymmetry": 0.08, "isotope": "2H", "quadrupole_coupling_size_MHz": 0.191, "highest_NQR_line_MHz": 0.147}, "H7": {"Vzz_1e21_V_per_m2": 2.71, "asymmetry": 0.07, "isotope": "2H", "quadrupole_coupling_size_MHz": 0.187, "highest_NQR_line_MHz": 0.144}, "H8": {"Vzz_1e21_V_per_m2": 3.98, "asymmetry": 0.02, "isotope": "2H", "quadrupole_coupling_size_MHz": 0.275, "highest_NQR_line_MHz": 0.207}, "H9": {"Vzz_1e21_V_per_m2": 2.77, "asymmetry": 0.12, "isotope": "2H", "quadrupole_coupling_size_MHz": 0.191, "highest_NQR_line_MHz": 0.149}, "S1": {"Vzz_1e21_V_per_m2": 21.1, "asymmetry": 0.21, "isotope": "33S", "quadrupole_coupling_size_MHz": 35.3, "highest_NQR_line_MHz": 17.8}, "S2": {"Vzz_1e21_V_per_m2": 21.6, "asymmetry": 0.38, "isotope": "33S", "quadrupole_coupling_size_MHz": 36.3, "highest_NQR_line_MHz": 18.6}}}, "structure": {"cell": {"a": 6.778, "b": 9.329, "c": 9.623, "alpha": 88.89, "beta": 109.6, "gamma": 94.99}, "sites": [["Cd", "1a", 0, 0, 0], ["Cd", "2i", 0.494, 0.1872, 0.987], ["C", "2i", 0.044, 0.7661, 0.5896], ["C", "2i", 0.0563, 0.1523, 0.674], ["C", "2i", 0.1141, 0.5657, 0.8706], ["C", "2i", 0.181, 0.3448, 0.1476], ["C", "2i", 0.212, 0.5819, 0.2797], ["C", "2i", 0.2582, 0.9246, 0.4698], ["O", "2i", 0.3477, 0.9936, 0.0724], ["N", "2i", 0.0227, 0.2526, 0.0699], ["N", "2i", 0.0371, 0.93, 0.2476], ["N", "2i", 0.0803, 0.8446, 0.4682], ["N", "2i", 0.0967, 0.4604, 0.1872], ["N", "2i", 0.1626, 0.6895, 0.9409], ["N", "2i", 0.2365, 0.9775, 0.3395], ["H", "2i", 0.1543, 0.812, 0.6921], ["H", "2i", 0.1162, 0.2238, 0.4133], ["H", "2i", 0.158, 0.6819, 0.2263], ["H", "2i", 0.0683, 0.6526, 0.5824], ["H", "2i", 0.2237, 0.4941, 0.8571], ["H", "2i", 0.1906, 0.5742, 0.3872], ["H", "2i", 0.3777, 0.5773, 0.2952], ["H", "2i", 0.377, 1.0008, 0.1782], ["H", "2i", 0.3968, 0.9394, 0.567], ["S", "2i", 0.2941, 0.2529, 0.7242], ["S", "2i", 0.4469, 0.3356, 0.1971]], "relaxed_in": "r²SCAN+rVV10", "starting_structure": "a measured one from the Crystallography Open Database"}, "ground_state": {"method": "r²SCAN+rVV10", "program": "dft", "energy_above_hull_meV_per_atom": 223, "magnetic_order": "none"}, "notes_on_the_results": {"notes": ["By Löwdin's projections, N1's p orbital along the axis of Vzz holds 1.00 electrons, and the two across it 1.43 each on average; N2's p orbital along the axis of Vzz holds 1.01 electrons, and the two across it 1.44 each on average; N6's p orbital along the axis of Vzz holds 1.53 electrons, and the two across it 1.13 each on average. These counts move charge from anions to cations, so they compare only between sites with like neighbours, and to about 0.03 electron. In our tests such counts followed large changes of a gradient, but not always those of about 10%.", "Where the asymmetry is near 1, Vzz's sign and axis say little.", "The remaining notes are on the crystal's structure and ground state.", "Its volume ends 5% smaller than in the measured structure from which it began. The calculation leaves out thermal and zero-point expansion."]}, "run_times": {"this_property": ["r²SCAN+rVV10 single point with electric field gradients (51 atoms, 80 k-points): 29 s on 16 vCPUs (AMD EPYC).", "r²SCAN+rVV10 single point (51 atoms, 80 k-points): 57 s on 16 vCPUs (AMD EPYC).", "Together these used 23 vCPU-minutes."]}}